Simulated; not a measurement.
{"film": "amorphous InGaZnO₄ of low density (4.75 g/cm³)", "defect": "one H in an oxygen vacancy", "series": "Single H atoms in oxygen vacancies in amorphous InGaZnO₄ of low density (4.75 g/cm³), from site to site", "method": "Plane-wave PAW DFT in our DFT code, at the one k-point (¼, ¼, ¼) and at the film's own fixed lattice. r²SCAN found the structures, with the middle of a smooth cutoff at 330 eV in the searches and then at 540 eV. HSE06, DD-PBE0 and HISS are single points at those structures, at 510 eV. DD-PBE0 has 1/ε∞ = 0.337 of exact exchange, by the film's calculated ε∞, and HISS is a double range-separated hybrid. An even number of electrons was relaxed without spin, and then tested for a lower magnetic state in r²SCAN, but in the hybrids only at saddles with a narrow gap. \"HSE06, relaxed\" is no single point, but has each structure converged again in HSE06. At each charge DFT relaxed starting structures about the site, and for a full shell that stayed there a learned potential proposed more. The lowest form at the site was taken, which needn't be the lowest in the cell. Where hops were searched, it then settled, step by step, into any lower minimum that it reaches with its electrons kept, either over less than 0.2 eV or, if that minimum is no hop away, by a way no higher than its lowest hop. Values are for the settled form unless they say otherwise. Only forms with the H on metal were searched, and a hydroxyl beside trapped electrons may lie lower. Further electrons count as the defect's if a metal within 4.2 Å of the H has a good share of them, so their trap may be a new bond beside it. Some starts at −1 moved metals or an O by 1 to 3 Å to make room for one, and how fast such a form arises is unknown. The learned potential followed up only the first round of those starts, and only where that gave a new or lower form. A formation energy has the Fermi level at the conduction edge, counts O from ½O₂ and H from ½H₂ at rest, and has Kumagai and Oba's correction for a charge's images. A level (q/q′) is the Fermi level at which those charges tie. Levels are counted from the same method's conduction edge in the perfect cell, with its atoms at rest, so a negative one is in the gap and a positive one in the band. That edge is at Γ, from a 2×2×2 mesh. Electrons that spread over more than a quarter of the atoms are the band's, and give no value. Atoms' shares and charges, lengths and harmonic wavenumbers are r²SCAN's. A free energy adds the ideal gas and three modes for each atom that comes or goes, and no other change in the film's vibrations or edges. To see whether the glass itself had relaxed, each full shell's form was undone, with any missing O put back in the best of up to 25 holes. A form one hop away wasn't, and may include such a gain. It's the end of one of the lowest few hops, and others may end lower. In, Ga and Zn count as bonded to O within 2.65, 2.35 and 2.5 Å, and to H within 2.45, 2.2 and 2.25. A bond to O is broken or made if it passes that by 0.15 Å on both sides. Coordinates are in Å from the O, the vacant site, the H or the middle of two H.", "film's_making": "The film is modelled by 8 cubic, periodic and stoichiometric cells of 168 atoms, with no surface and no hydrogen of their own. A learned potential cooled each from a melt, at 10 K/ps from 1,900 to 700 K, in a swollen box that it then released, which left it less dense, with wider voids. r²SCAN relaxed the cells to zero pressure, though a cube keeps a shear stress of about 1 GPa, and aged them: it put a vacancy (neutral, and +2) or a proton at each O, or a hydride beside each metal atom, relaxed, undid that and relaxed again, and kept any form that was over 0.04 eV lower with no O–O or metal–metal bond. A wider search can still find lower ones. A sputtered or ALD film isn't made so, and its structure may differ.", "known_errors": "At 34 sites r²SCAN's search was repeated with twice the effort and another seed. Of their 60 forms, 49 kept their energy within 0.05 eV. Seven came out lower, by up to 0.4 eV (about 30% of r²SCAN's gap), and four higher, by up to 0.75. Forms in five compositions were relaxed again in cells eight times as large, in r²SCAN at the lower cutoff and with no new search. Some bare vacancies then gave their electrons to the band, and fell by 0.4 to 1.5 eV (30% of r²SCAN's gap or more), so the small cell can hold forms that a film wouldn't. They were all three neutral ones whose filled level lay within 0.3 eV of the conduction edge, three of 13 from there to 0.7, and seven of nine at +1 within 0.6, but none of 13 deeper forms. With electrons kept at the defect, 39 levels moved by 0.05 eV (root mean square; 4% of that gap), and 81 formation energies by 0.06, but 20 others, in which more than five atoms move over 0.5 Å, by 0.18 (15%). At the same structures, 16 r²SCAN levels differed in VASP by 0.04 eV, and 40 formation energies by 0.07 (root mean squares; 3 and 5% of the gap). From each method's conduction edge, 29 levels lay on average 0.57 eV higher in r²SCAN than in the RPA with G₀W₀'s edge, and 0.40 higher in HSE06 (19 and 14% of G₀W₀'s gap). DD-PBE0's and HISS's differed from the RPA's by 2 and 5% of it (root mean squares), though their gaps are 17% wider. Those tests were made before starts that rearrange the film were added at −1. With about twice the starts, that form's energy then stayed within 0.05 eV at 11 of 16 sites, fell at two, by up to 0.7 eV (about half of r²SCAN's gap), and rose at three, by up to 0.5. In cells eight times as large, 20 forms with two electrons trapped beside one H were relaxed again too. Five of the nine whose filled level lay over r²SCAN's conduction edge or within 0.3 eV of it gave them to the band, but none of 11 deeper ones. With their electrons kept, their levels moved by 0.05 eV (root mean square; 3% of r²SCAN's gap). ", "lab_check": "We found no measured thermodynamic level or formation energy of this defect in an amorphous film, so those and their trends with composition are unchecked. In crystalline ZnO, r²SCAN makes H on an O site a shallow donor, as is observed. Five of hydrogen's harmonic wavenumbers in crystalline ZnO and In₂O₃ were 5.3% from measured ones in r²SCAN (root mean square, with the stretches' anharmonicity taken out), which just misses our bar of 5%. This defect's two were 8% low and 5% high. HSE06's gap of amorphous InGaZnO₄ is 21% under measured ones, and DD-PBE0's and HISS's are 8 to 9% over.", "cell": {"atoms": "In24 Ga24 Zn24 O96", "side_Å": 13.65, "film's_density_g/cm³": 4.75}, "site": "cell 3, site 133 (Ga2Zn), an O that was chosen at random, apart from its cell's others", "that_O_in_the_perfect_film": {"its_metals_(and_how_many_O_each_has)": "Ga at 1.83 Å (4 O), Ga at 1.85 Å (4 O), Zn at 1.90 Å (3 O)", "Bader_charge_e": -1.31, "electron's_potential_energy_over_the_mean_at_O_eV": 0.28, "atoms_within_3.5_Å_xyz": "O 0.00 0.00 0.00; Ga 0.31 1.24 1.32; Ga -1.14 -1.34 0.58; Zn 1.31 -0.82 -1.10; O -1.28 2.09 1.43; O 0.06 -2.73 0.85; O 0.71 0.20 2.84; O 0.25 -1.92 -2.24; O -1.99 -0.73 2.09; O -2.38 -1.61 -0.78; O 1.80 2.24 0.87; O 3.01 -0.17 -0.86"}, "cell's_gap_eV": {"r²SCAN": 1.5, "HSE06": 2.6, "DD-PBE0": 4.14, "HISS": 3.46, "HSE06, relaxed": 2.64}, "calculated_static_permittivity_in_the_correction": 8.0, "charges": [{"charge": "+1", "starting_structures": "28", "hydrogen_is": "H on metal", "hydrogen": [{"nearest_O_Å": 2.617, "its_metals": "Ga at 1.73 Å (3 O), Ga at 1.75 Å (3 O)", "Bader_charge_e": -0.48}], "from_the_chosen_site_Å": 0.14, "film's_change": {"furthest_move": "Zn by 0.76 Å", "move_over_0.5_Å": "1 Zn and 1 O", "bonds_broken": "1 Zn–O", "bonds_made": "2 Zn–O"}, "atoms_within_3.5_Å_xyz": "H 0.00 0.00 0.00; Ga -1.05 -1.31 0.41; Ga 0.31 1.20 1.24; Zn 1.57 -1.57 -0.96; O 0.36 -2.56 0.42; O -1.30 1.99 1.18; O 0.70 0.12 2.68; O -1.94 -0.78 1.91; O 1.78 2.17 0.75; O -2.28 -1.55 -0.94; O 2.84 -0.22 -0.90; O 0.28 -2.01 -2.41", "H's_wavenumbers_cm⁻¹": [1448, 1113, 738], "formation_energy_eV": {"r²SCAN": 3.44, "HSE06": 3.59, "DD-PBE0": 4.32, "HISS": 4.23, "HSE06, relaxed": 3.62}, "of_which_the_images'_correction_in_r²SCAN_eV": 0.16, "to_add_for_a_free_energy_eV": {"for its O, against 0.2 bar of O₂": {"100 °C": -0.41}, "for its H, against 0.05 bar of H₂": {"100 °C": 0.32}, "note": "Those two gases can't be in equilibrium together. In H₂, water sets a far lower potential for O, which wasn't calculated."}}, {"charge": "0", "starting_structures": "10, of which 4 gave electrons to the conduction band", "hydrogen_is": "H on metal", "hydrogen": [{"nearest_O_Å": 2.709, "its_metals": "Ga at 1.63 Å (3 O), Zn at 1.74 Å (3 O)", "Bader_charge_e": -0.45}], "trapped_electrons": {"of_the_highest_filled_level": "Ga with 3 O has 30% (and gains 0.48 e), In with 5 O has 7% (and gains 0.08 e)", "closest_of_those_metals": "Ga–In at 3.43 Å, against 4.20 in the perfect film"}, "from_the_chosen_site_Å": 0.2, "film's_change": {"furthest_move": "Ga by 0.81 Å", "move_over_0.5_Å": "1 Ga and 1 Zn", "bonds_made": "1 Zn–O"}, "trapped_electrons'_Kohn–Sham_level_eV": {"r²SCAN": -0.21, "HSE06": -0.62, "DD-PBE0": -1.84, "HISS": -1.04, "HSE06, relaxed": -0.76}, "formation_energy_eV": {"r²SCAN": 4.14, "HSE06": 4.16, "DD-PBE0": 4.35, "HISS": 4.6, "HSE06, relaxed": 4.15}}, {"charge": "−1", "starting_structures": "61, of which 30 gave electrons to the conduction band, 1 trapped their charge elsewhere in the film and 5 went to another place or bonding", "hydrogen_is": "H on metal", "hydrogen": [{"nearest_O_Å": 2.715, "its_metals": "Ga at 1.61 Å (3 O), Zn at 1.74 Å (3 O)", "Bader_charge_e": -0.44}], "trapped_electrons": {"of_the_highest_filled_level": "Ga with 3 O has 25% (and gains 0.75 e), In with 4 O has 15% (and gains 0.38 e)", "closest_of_those_metals": "Ga–In at 2.71 Å, against 4.20 in the perfect film"}, "from_the_chosen_site_Å": 0.25, "film's_change": {"furthest_move": "Ga by 1.04 Å", "move_over_0.5_Å": "1 Ga, 1 In and 1 Zn", "bonds_made": "1 Zn–O"}, "atoms_within_3.5_Å_xyz": "H 0.00 0.00 0.00; Ga 0.15 0.96 1.29; Zn 1.00 -1.34 -0.49; O -1.40 1.89 1.36; O 1.64 2.03 0.93; O 2.69 -0.46 -0.68; O 0.18 -2.74 0.70; O 0.60 0.00 2.83; O 0.13 -2.05 -2.11; O -2.03 -0.85 2.08; Ga -1.79 -2.39 1.02; O -2.51 -1.86 -0.66", "H's_wavenumbers_cm⁻¹": [1801, 960, 625], "trapped_electrons'_Kohn–Sham_level_eV": {"r²SCAN": -0.3, "HSE06": -0.87, "DD-PBE0": -2.13, "HISS": -1.34, "HSE06, relaxed": -1.05}, "formation_energy_eV": {"r²SCAN": 4.32, "HSE06": 4.06, "DD-PBE0": 3.65, "HISS": 4.21, "HSE06, relaxed": 4.0}, "of_which_the_images'_correction_in_r²SCAN_eV": 0.12, "to_add_for_a_free_energy_eV": {"for its O, against 0.2 bar of O₂": {"100 °C": -0.41}, "for its H, against 0.05 bar of H₂": {"100 °C": 0.33}, "note": "Those two gases can't be in equilibrium together. In H₂, water sets a far lower potential for O, which wasn't calculated."}}], "level_(+1/−1)_from_the_conduction_edge_eV": {"r²SCAN": 0.44, "HSE06": 0.23, "DD-PBE0": -0.33, "HISS": -0.01, "HSE06, relaxed": 0.19}, "stable_charge_at_the_conduction_edge,_before_any_hop": {"r²SCAN": "+1", "HSE06": "+1", "DD-PBE0": "−1", "HISS": "−1", "HSE06, relaxed": "+1"}, "those_methods_agree_on_it": false, "formation_energy_of_this_site's_vacancy_with_no_H,_before_any_settling_elsewhere,_by_charge_eV": {"+2": {"r²SCAN": 4.13, "HSE06": 4.48, "DD-PBE0": 5.91, "HISS": 5.55, "HSE06, relaxed": 4.5}, "0": {"r²SCAN": 3.84, "HSE06": 3.71, "DD-PBE0": 3.91, "HISS": 4.16, "HSE06, relaxed": 3.71}}, "energy_of_filling_it_from_H₂,_for_each_H,_with_electrons_at_the_conduction_edge_eV": {"from charge 0 to +1": {"r²SCAN": -0.4, "HSE06": -0.12, "DD-PBE0": 0.41, "HISS": 0.07, "HSE06, relaxed": -0.09}, "from charge +2 to +1": {"r²SCAN": -0.69, "HSE06": -0.88, "DD-PBE0": -1.59, "HISS": -1.32, "HSE06, relaxed": -0.88}}, "notes": ["At charge 0, in r²SCAN, the highest filled level lies over the conduction edge or within 0.6 eV of it, so in a larger cell the band may take its electrons."], "note_on_the_runs": "A run of rough relaxations has up to four, with the time of all and the steps of the longest.", "run_times": ["rough r²SCAN relaxations of a search, in our DFT code, 13 runs (168 atoms): 65 to 568 s each on 8 vCPUs (AMD EPYC, Intel Xeon).", "relaxations with a learned potential, and not DFT, 2 runs (168 atoms): 5 to 6 s each on one shared H100.", "rough r²SCAN relaxations of a search, in our DFT code, 25 runs (168 atoms): 207 to 2,644 s each on 4 vCPUs (AMD EPYC, Intel Xeon).", "r²SCAN relaxation and single point, in our DFT code, 4 runs (168 atoms): 251 to 1,285 s each on 8 vCPUs (AMD EPYC, Intel Xeon).", "single points in HSE06, DD-PBE0, HISS, with the search for lower states, in our DFT code, 2 runs (168 atoms): 40 to 52 s each on one H200.", "HSE06 relaxation and single point, in our DFT code, 2 runs (168 atoms): 22 to 25 s each on one H200.", "r²SCAN force constants by finite differences, in our DFT code, 3 runs (168 atoms): 221 to 276 s each on 8 vCPUs (AMD EPYC).", "single points in HSE06, DD-PBE0, HISS, with the search for lower states, in our DFT code, 2 runs (168 atoms): 44 to 110 s each on one H100.", "HSE06 relaxation and single point, in our DFT code, 2 runs (168 atoms): 31 to 62 s each on one H100.", "the molecule O₂ in each method, in our DFT code (2 atoms): 75 s on one H200.", "the molecule H₂ in each method, in our DFT code (2 atoms): 55 s on one H200.", "single points in r²SCAN, HSE06, DD-PBE0, HISS, with the search for lower states, in our DFT code (168 atoms): 146 s on one H200.", "single points in HSE06, with the search for lower states, in our DFT code (168 atoms): 39 s on one H200."]}